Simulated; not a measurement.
{"formula": "Pd7Sb3", "space_group": "C2/m", "property": "relaxed structure and formation energy", "method": {"name": "r²SCAN", "program": "dft", "known_error": "On compounds other than oxides and halides in our tests, it missed measured formation enthalpies by 0.06 eV per atom and volumes by 1.6% on average. Its competing phases and elements may have used any of our builds. Put on one zero, their energies agreed within 0.13 meV per atom in nine of ten, but about one magnetic run in fifty ended in another state."}, "notes": ["The values with spin–orbit coupling rest on a further run, with no atom moved. All the others leave it out.", "The hull is built from a list of measured and predicted phases of these elements, in the same method. Most of those were relaxed by a learned potential and then loosely by DFT, which in a few left the potential's cell as it was.", "In our tests the cohesive energies of 22 transition metals missed by 0.4 eV per atom on average, and a compound carries its elements' errors in proportion.", "The states at the Fermi level are averaged over about 0.1 eV.", "A label such as Pd1 counts that element's sites, in the structure's order.", "The formation energy is relative to fcc Pd (ferromagnetic in r²SCAN, unlike the real metal; the moments lower that metal by about 10 meV per Pd atom) and rhombohedral Sb."], "caution": "Some of these results are doubtful; see the notes after them.", "values": {"formation_energy_eV_per_atom": -0.368, "energy_above_hull_meV_per_atom": 81, "cohesive_energy_eV_per_atom": 4.0, "band_gap_eV": 0.0, "states_at_fermi_level_per_eV_per_atom": 0.44, "unenhanced_sommerfeld_coefficient_mJ_per_K2_per_mol_of_atoms": 1.03, "density_g_per_cm3": 10.79, "volume_Å3_per_atom": 17.09, "magnetic_order": "none", "formation_energy_with_spin_orbit_eV_per_atom": -0.359, "band_gap_with_spin_orbit_eV": 0.0, "states_at_fermi_level_with_spin_orbit_per_eV_per_atom": 0.44, "dimensions_of_bonding": 3, "is_polar": false, "nearest_neighbours_Å": {"Pd–Sb": 2.63}, "neighbours": {"Pd1": "4 Sb (2 at 2.63 and 2 at 2.90 Å) and 8 Pd (4 at 2.94 and 4 at 3.05 Å) [cuboctahedron]", "Pd2": "5 Sb (4 at 2.66 to 2.78 and 1 at 3.15 Å) and 6 Pd at 2.92 to 3.13 Å", "Pd3": "5 Sb (2 at 2.70, 1 at 2.73 and 2 at 3.25 Å) and 8 Pd at 2.92 to 3.06 Å", "Pd4": "4 Sb (2 at 2.71 and 2 at 3.01 Å) and 8 Pd at 2.94 to 3.13 Å", "Sb1": "12 Pd (8 at 2.71 to 2.90 and 4 at 3.25 Å) [distorted cuboctahedron]", "Sb2": "10 Pd at 2.63 to 3.15 Å"}, "shortest_distances_of_other_pairs_Å": {"Sb–Sb": 3.72}, "lowest_mixture_of_other_formulas": [{"formula": "Pd8Sb3", "space_group": "R-3c", "share_of_atoms": 0.55, "formation_energy_eV_per_atom": -0.45, "structure_is_from": "the Materials Project"}, {"formula": "Pd2Sb", "space_group": "Cmc2_1", "share_of_atoms": 0.45, "formation_energy_eV_per_atom": -0.446, "structure_is_from": "the Materials Project"}], "energy_above_that_mixture_meV_per_atom": 81}, "structure": {"cell": {"a": 14.469, "b": 4.281, "c": 5.795, "beta": 107.81}, "sites": [["Pd", "2a", 0, 0, 0], ["Pd", "4i", 0.2017, 0, 0.6419], ["Pd", "4i", 0.3699, 0, 0.1145], ["Pd", "4i", 0.4188, 0, 0.6497], ["Sb", "2c", 0, 0, 0.5], ["Sb", "4i", 0.1903, 0, 0.1758]], "relaxed_in": "r²SCAN", "before_relaxation": {"source": "a calculated one from the Alexandria database", "space_group": "C2/m", "cell": {"a": 14.603, "b": 4.32, "c": 5.789, "beta": 107.23}, "sites": [["Pd", "2a", 0, 0, 0], ["Pd", "4i", 0.2032, 0, 0.6416], ["Pd", "4i", 0.3737, 0, 0.1197], ["Pd", "4i", 0.4169, 0, 0.6497], ["Sb", "2c", 0, 0, 0.5], ["Sb", "4i", 0.1907, 0, 0.1697]]}}, "notes_on_the_results": {"notes": ["DFT reaches this structure both by itself and after a learned potential has taken the relaxation's first steps. No distortion of lower symmetry was looked for, except any that an order of spins or orbitals brings, so the crystal may be unstable against one.", "Another structure of this formula, one built by analogy with a form of Pd₇P₃, in space group R-3, lies 7 meV per atom below the crystal. That structure has a formation energy of −0.375 eV per atom and 17.8 Å³ per atom, and is listed with 20 atoms in its primitive cell. On its own mesh of k-points, that structure's gap is zero in r²SCAN.", "No lower state came from starting with parallel spins."]}, "run_times": {"relaxation_and_ground_state": ["The learned potential PET-MAD, first guess at the structure, which DFT may not use (10 atoms): 17 s on 4 vCPUs (AMD EPYC).", "r²SCAN single point, 3 runs (10 atoms): from 9 s (200 k-points, light settings) to 21 s (72 k-points, spin-polarised) on 4 vCPUs, summing to 50 s.", "r²SCAN single point, 3 runs (10 atoms): from 12 s (200 k-points, spin-polarised, light settings) to 17 s (540 k-points) on 16 vCPUs (Intel Xeon), summing to 41 s.", "r²SCAN relaxation, 3 runs (10 atoms): from 10 s (100 k-points, 5 steps) to 24 s (243 k-points, 7 steps) on 16 vCPUs (Intel Xeon), summing to 50 s.", "r²SCAN single point with band energies (10 atoms, 315 k-points, bands at 372 k-points): 37 s on 16 vCPUs (Intel Xeon).", "r²SCAN single point with density of states (10 atoms, 135 k-points, 1,080-point k-mesh for the density of states): 13 s on 16 vCPUs (Intel Xeon).", "r²SCAN+SOC single point with density of states (10 atoms, 135 k-points, 1,080-point k-mesh for the density of states): 50 s on 16 vCPUs (Intel Xeon).", "Together these used 55 vCPU-minutes."]}}